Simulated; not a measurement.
{"formula": "Sr2VWO6", "space_group": "C2/m", "property": "electronic permittivity and Born charges", "method": {"name": "HSE06 perturbation theory, with the ions held, on the structure from r²SCAN+U (U = 1 eV on V and 3 eV on W), in its magnetic order and averaged over that order's domains", "program": "dft", "known_error": "In our tests of HSE06 on 15 magnetic insulators, beside four in which it gave no value or didn't finish, the electronic permittivity was typically 6% from the measured one, and no crystal's mean error was much over 10%, except in two compounds of Eu, whose values were 20 and 51% too high, but no tested crystal had a moment on a 4d or 5d metal."}, "notes": ["The indices and the reflectance, at normal incidence, hold well below the gap and above the vibrations, and the polarisability is by Clausius and Mossotti's relation. A single permittivity is a mean over directions, and the single index and the reflectance follow from the mean electronic permittivity. The principal indices are listed lowest first, and the birefringence is their spread.", "Tensors have x along a and y in the plane of a and b, and a Born tensor is that of the atom at its site's listed position, with a row for each direction of the field. An element's sites are numbered in the structure's order.", "The structure's stability wasn't tested in HSE06.", "The values leave out spin–orbit coupling.", "The remaining notes are on the crystal's structure and ground state.", "The crystal's structure is within 0.1 Å of space group I4/m.", "The gap in r²SCAN+U may be too narrow, but a U on Mo or W can also open a gap in a crystal that is really a metal.", "The magnetic orders were compared without spin–orbit coupling, which is strong on W, and can change which is lowest.", "r²SCAN+U can choose the wrong magnetic order, or give one to a crystal that really has none.", "With a U, an order of the d orbitals can distort a crystal far more than it really does."], "caution": "Some of these results are doubtful; see the notes after them.", "values": {"electronic_permittivity": 7.71, "refractive_index": 2.78, "principal_refractive_indices": [2.268, 2.52, 3.411], "birefringence": 1.143, "reflectance_below_the_gap": 0.221, "electronic_polarisability_Å3_per_formula_unit": 20.3, "electronic_permittivity_tensor": [[5.14, 0, -0.04], [0, 6.35, 0], [-0.04, 0, 11.6]], "born_charges_e": [{"site": "Sr", "mean": 2.59, "tensor": [[2.62, 0, -0.04], [0, 2.62, 0], [0.09, 0, 2.53]]}, {"site": "V", "mean": 4.91, "tensor": [[2.72, 0, -0.19], [0, 4.66, 0], [-0.57, 0, 7.35]]}, {"site": "W", "mean": 6.08, "tensor": [[7.59, 0, -0.46], [0, 6.28, 0], [-0.12, 0, 4.35]]}, {"site": "O1", "mean": -2.68, "tensor": [[-1.67, 0, 0.03], [0, -4.69, 0], [0.15, 0, -1.68]]}, {"site": "O2", "mean": -2.78, "tensor": [[-1.66, 0, -0.08], [0, -1.7, 0], [-0.02, 0, -5.0]]}, {"site": "O3", "mean": -2.62, "tensor": [[-4.44, 0, 0.42], [0, -1.71, 0], [0.12, 0, -1.7]]}]}, "structure": {"cell": {"a": 7.858, "b": 7.977, "c": 5.552, "beta": 134.95}, "sites": [["Sr", "4g", 0, 0.2488, 0], ["V", "2c", 0, 0, 0.5], ["W", "2d", 0, 0.5, 0.5], ["O", "4h", 0, 0.2497, 0.5], ["O", "4i", 0.2186, 0, 0.998], ["O", "4i", 0.2885, 0, 0.5591]], "relaxed_in": "r²SCAN+U (U = 1 eV on V and 3 eV on W)", "starting_structure": "a calculated one from the Alexandria database"}, "ground_state": {"method": "r²SCAN+U", "program": "dft", "energy_above_hull_meV_per_atom": 0, "magnetic_order": "antiferromagnetic"}, "notes_on_the_results": {"notes": ["Those differ slightly, which adds to the error of any difference between the runs, and can by itself fail a check.", "The field's k-mesh was a little too coarse. So HSE06's response is corrected by half of the change that PBEsol+U shows from that mesh to a converged one, since HSE06's electronic permittivity changed by about that share in our tests. Uncorrected, the mean electronic permittivity is 7.67.", "Where the gap without exact exchange is narrow or closed, as it is here, HSE06's electronic permittivity can be far off.", "The remaining notes are on the crystal's structure and ground state.", "The crystal's relaxation began in space group P2_1/c with 20 atoms in the primitive cell, and ended within 0.03 Å of the higher symmetry of space group C2/m.", "The lowest calculated mixture of competing phases rests on the fitted energy of W, with which that metal's compounds are usually off by 0.1 eV for each of its atoms, and seldom by over 0.3. Alloys and other metal-rich compounds of W are left out in r²SCAN+U, and one of them might lower the mixture."]}, "run_times": {"this_property": ["HSE06 single point (20 atoms, 36 k-points, spin-polarised): 47 min on 16 vCPUs (AMD EPYC).", "HSE06 DFPT permittivity and Born charges with their ground state (20 atoms, 36 k-points, spin-polarised): 85 min on 32 vCPUs (AMD EPYC).", "PBEsol+U single point, 4 runs (spin-polarised): from 10 s (40 atoms, 16 k-points) to 47 s (40 atoms, 90 k-points) on 16 vCPUs (AMD EPYC), summing to 94 s.", "PBEsol+U search for the lowest filling of the orbitals (40 atoms, 8 k-points, spin-polarised, light settings): 16 min on 4 vCPUs (AMD EPYC).", "PBEsol+U single point with band energies, 2 runs (20 atoms, 150 k-points, spin-polarised): 25 s (bands at 45 k-points) and 42 s (bands at 144 k-points) on 16 vCPUs (AMD EPYC).", "PBEsol+U DFPT permittivity and Born charges with their ground state (20 atoms, 36 k-points, spin-polarised): 2.3 min on 16 vCPUs (AMD EPYC).", "PBEsol+U DFPT permittivity and Born charges with their ground state (20 atoms, 96 k-points, further k-points of its own for the field's response, spin-polarised): 5.2 min on 16 vCPUs (AMD EPYC).", "Together these used 62 vCPU-hours."]}}